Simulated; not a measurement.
{"fragment": "AlCl3", "formula": "AlCl3", "face": "RuAl(100)", "about": "Part of a network of reactions for the thermal atomic layer deposition of RuAl on itself. The slab was cut from the crystal at rev-vdW-DF2's lattice (a = 2.993 Å), and is 8.8 Å thick, with its lowest 57% of atoms held and Al outermost. In rev-vdW-DF2 it had the lowest surface energy of 8 endings of 5 low-index faces that aren't polar, each in its smallest cell, at chemical potentials midway between those of the film's equilibria with its two neighbouring solids. In rev-vdW-DF2's tests of this slab with Cl, CO and an adatom, a finer k-mesh than the energies' moved an energy of adsorption by up to 0.02 eV (0.9%), a wider cell (where the site was the same) by 0.02 eV (0.9%), and more held layers by 0.02 eV (1.2%), where the percentages are of those energies' mean size.", "method": "Plane-wave PAW DFT. rev-vdW-DF2 made the structures and vibrations, from starts that learned potentials proposed, and r²SCAN+rVV10, optB88-vdW and RPBE are single points on those structures. optB88-vdW is close kin to rev-vdW-DF2, so their agreement shows little, and RPBE has no dispersion, so it binds large fragments too weakly. A star marks what is adsorbed. Each fragment is alone in its cell on a clean face, where a film that grows is crowded and rough. Energies are electronic, with no zero-point energy unless they say so. The slab is Al48Ru36, with its lowest 48 atoms held, in a cell of 1.07 nm² by 25 Å, with a dipole correction. Its k-mesh is 2×2 shifted for structures and 3×3 for energies, which are extrapolated from a Gaussian smearing of 0.2 eV. Each energy had a search for lower electronic states. rev-vdW-DF2's also tested for a magnet, and the other methods have spin only where it found one. Free molecules and solids were relaxed in rev-vdW-DF2 too, in cells and meshes of their own, and each method has one cutoff for them and the slab. Atoms count as bonded within 1.22 times the sum of their covalent radii plus 0.1 Å, and hollows of different stacking aren't told apart. Wavenumbers are with the slab held still, so by the reduced mass the stretch of a bond to one of its atoms is too low, by up to about half where that atom is much the lighter.", "search": "The learned potential PET-MAD relaxed 112 starts, which were made by bringing the free molecule down onto the face, and as that could put its centre on the slab, 48 more that were docked. It then tried 64 changes to the lowest. Another learned potential relaxed 144 more starts. DFT relaxed 2 of the proposed structures.", "known_errors": ["Against 9 binding energies of H, O and small molecules on Ru, Rh and Ir, derived from measurements, the mean absolute error was 0.33 eV (29% of the mean size) in rev-vdW-DF2, 0.49 (43%) in r²SCAN+rVV10, 0.33 (29%) in optB88-vdW and 0.29 (25%) in RPBE. In rev-vdW-DF2, all of them were too strong. RPBE's error is mostly that of NH₃ and two alkanes, which it binds too weakly or not at all. In rev-vdW-DF2, 7 differences between them of over 0.2 eV (0.61 on average) were 25% off, and 100% had the right sign. So rev-vdW-DF2 missed our pass mark (0.2 eV and 25%, with differences under 50% off and 85% right in sign). Trends between faces are barely tested. No measured case had a halogen, a precursor or a large ligand, or was on Mo or a compound.", "In all 26 whole reactions that were checked against tabulated enthalpies (of metal halides, carbonyls and RuO₄), all four methods put the way from the gaseous precursor to the film too far uphill, by a mean 1.6 to 1.9 eV a molecule (47% to 57% of the mean size). Their spread doesn't show this error, and how it's shared among the steps is unknown.", "A random 75 early fragments were searched again, about three times as hard and from another seed. In rev-vdW-DF2 that found a state over 0.1 eV lower (3% of a mean formation energy) in 6 of them, by at most 0.8 eV. The larger ones among them had had about 50 to 65 starts on PET-MAD, where later ones have 112."], "adsorption_energy_eV": {"reaction": "AlCl3(g) → AlCl3*", "rev-vdW-DF2": -2.54, "r²SCAN+rVV10": -2.66, "optB88-vdW": -2.57, "RPBE": -1.67, "range": "0.99 eV, 42% of their mean size (0.12 eV without RPBE)", "signs": "agree"}, "formation_energy_eV": {"reaction": "Al(solid) + 3 HCl(g) → AlCl3* + 1.5 H2(g)", "rev-vdW-DF2": -5.55, "r²SCAN+rVV10": -5.78, "optB88-vdW": -5.86, "RPBE": -4.56, "range": "1.30 eV, 24% of their mean size (0.31 eV without RPBE)", "signs": "agree"}, "desorption": {"about": "Whole, by detailed balance with an ideal gas, assuming that every collision sticks with no barrier, on 15 sites a nm². It may react sooner. The adsorbate's atoms vibrate harmonically on a rigid slab, with imaginary modes and those under 50 cm⁻¹ raised to that, which understates the entropy of what is loosely bound.", "°C": [200, 300, 400], "rev-vdW-DF2_zero_point_change_on_adsorbing_eV": 0.02, "free_energy_of_adsorption_at_10_Pa_eV": {"rev-vdW-DF2": [-1.23, -0.97, -0.72], "r²SCAN+rVV10": [-1.35, -1.09, -0.83], "optB88-vdW": [-1.27, -1.01, -0.75], "RPBE": [-0.37, -0.11, 0.15]}, "log10_rate_constant_per_s": {"rev-vdW-DF2": [-9.3, -4.8, -1.6], "r²SCAN+rVV10": [-10.5, -5.8, -2.5], "optB88-vdW": [-9.6, -5.0, -1.8], "RPBE": [0.0, 2.9, 4.9], "range": [10.5, 8.7, 7.4], "range_without_RPBE": [1.2, 1.0, 0.9]}}, "in_rev-vdW-DF2": {"bonded": "Al to 4 Al and 1 Ru; Cl to 1 Al (×3)", "bonds_to_the_slab_Å": {"Al1–Ru(s)": [2.47], "Al1–Al(s)": [2.69, 2.79, 2.8, 2.98], "Cl2–Al(s)": [2.63], "Cl3–Al(s)": [2.63], "Cl4–Al(s)": [2.4]}, "own_bonds_Å": {"Al1–Cl2": 2.23, "Al1–Cl3": 2.23, "Al1–Cl4": 2.31}, "bader_charge_e": -0.48, "bader_charges_e": {"Al1": 2.11, "Cl2": -0.86, "Cl3": -0.86, "Cl4": -0.88}, "work_function_eV": {"clean": 3.36, "with_it": 4.07}, "d_band_centre_of_the_bonded_atoms_when_clean_eV": -1.24, "largest_move_of_a_slab_atom_Å": 0.52, "wavenumbers_cm-1": "43 75 76 108 130 164 165 179 224 340 392 432", "structure_Å": "Al1 0.00 0.00 1.73; Cl2 -0.99 1.74 2.71; Cl3 -0.24 -2.00 2.71; Cl4 2.12 0.42 2.54; Ru(s) -0.14 -0.03 -0.74; Al(s) 0.24 -2.28 0.14; Al(s) -0.65 2.21 0.14; Al(s) 2.13 0.43 0.14; Al(s) -2.39 -0.48 0.02"}, "run_times": ["a search for a fragment's poses with the learned potential PET-MAD (88 atoms): 437 s on 16 vCPUs (AMD EPYC).", "relaxations with a learned potential, and not DFT (88 atoms): 17 s on one shared H100.", "rev-vdW-DF2 relaxation of a slab, 3 runs (84 to 88 atoms): 28 to 122 s each on 16 vCPUs (AMD EPYC).", "rev-vdW-DF2 single point on a slab, with a search for lower electronic states, 3 runs (84 to 88 atoms): 19 to 352 s each on 16 vCPUs (AMD EPYC).", "r²SCAN+rVV10 single point on a slab, with a search for lower electronic states, 2 runs (84 to 88 atoms): 89 to 152 s each on 16 vCPUs (AMD EPYC).", "optB88-vdW single point on a slab, with a search for lower electronic states, 2 runs (84 to 88 atoms): 42 to 57 s each on 16 vCPUs (AMD EPYC).", "RPBE single point on a slab, with a search for lower electronic states, 2 runs (84 to 88 atoms): 21 to 46 s each on 16 vCPUs (AMD EPYC).", "rev-vdW-DF2 force constants of an adsorbate by finite differences in the DFT code (88 atoms): 355 s on 16 vCPUs (AMD EPYC)."]}